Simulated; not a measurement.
{"formula": "LaCuOTe", "space_group": "P4/nmm", "property": "relaxed structure and ground state", "method": {"name": "HSEsol", "program": "dft", "in_general": "The crystal is relaxed with density functional theory in a plane-wave PAW code, using HSEsol, a hybrid of PBEsol with a quarter of exact exchange at short range, with spin. DFT starts from a learned potential's guess (PET-MAD or PET-OMat) where that lies near the starting structure, and from the starting structure too where the guess goes far. A few collinear magnetic orders are tried wherever a moment survives, and the relaxation keeps the starting symmetry unless such an order lowers it. All this is at 0 K, for perfectly ordered crystals, without zero-point energy, spin–orbit coupling, a Hubbard U or long-range dispersion forces. Here r²SCAN relaxes each crystal first and searches its magnetic orders. HSEsol then relaxes it again on a coarser k-mesh, and its energy is corrected to the usual mesh by the change that r²SCAN shows between the two. In HSE06, where we tested it, that leaves an error of about 2 meV per atom in an insulator, and up to 20 in a metal. Where both functionals give a crystal no moments and a gap of over 0.15 eV, and r²SCAN shows that the coarser mesh displaces its structure, that is corrected in the same way.", "caveats": ["Spin–orbit coupling, which is left out, may narrow this gap. In our tests on 257 tellurides, pooled over methods from PBE and r²SCAN to hybrids and G₀W₀, it took 0.2 eV off the gap in the median, and up to 0.6.", "HSEsol keeps HSE06's screening length, which HSE06's authors chose partly by its agreement with 13 solids' measured band gaps, and this crystal may have been among them."]}, "structure": {"origin_choice": 2, "cell": {"a": 4.138, "c": 9.267}, "sites": [["La", "2c", 0.25, 0.25, 0.3739], ["Cu", "2a", 0.75, 0.25, 0], ["O", "2b", 0.75, 0.25, 0.5], ["Te", "2c", 0.25, 0.25, 0.8244]], "relaxed_in": "HSEsol", "starting_structure": "a calculated one from the Materials Project", "before_relaxation": {"space_group": "P4/nmm", "origin_choice": 2, "cell": {"a": 4.183, "c": 9.385}, "sites": [["La", "2c", 0.25, 0.25, 0.3737], ["Cu", "2a", 0.75, 0.25, 0], ["O", "2b", 0.75, 0.25, 0.5], ["Te", "2c", 0.25, 0.25, 0.8244]]}}, "values": {"volume_Å3_per_atom": 19.84, "density_g_per_cm3": 7.24, "formation_energy_eV_per_atom": -2.11, "band_gap_eV": 2.14, "least_direct_gap_eV": 2.14, "magnetic_order": "none"}, "notes_on_the_results": {"notes": ["Relaxed LaCuOTe: space group P4/nmm, 8 atoms in the primitive cell, 19.84 Å³ per atom, 7.24 g/cm³", "Neighbours: La has 4 O at 2.38 Å and 4 Te at 3.46 Å [LaO₄Te₄ square antiprism; 1 more Te at 4.17 Å]. Cu has 4 Te at 2.63 Å and 4 Cu at 2.93 Å [CuTe₄ tetrahedron, angles 104 to 112°]. O has 4 La at 2.38 Å. Te has 4 Cu at 2.63 Å and 4 La at 3.46 Å. The shortest La–La distance is 3.74 Å.", "Formation energy: −2.110 eV per atom, from double hcp La (space group P6_3/mmc), fcc Cu (space group Fm-3m), O₂ molecules and trigonal Te (space group P3_121).", "Magnetism: no moments.", "r²SCAN had relaxed the crystal to 20.46 Å³ per atom.", "Band gap (HSEsol): 2.14 eV, direct, at Γ. Spin–orbit coupling, which is left out, may narrow this gap. In our tests on 257 tellurides, pooled over methods from PBE and r²SCAN to hybrids and G₀W₀, it took 0.2 eV off the gap in the median, and up to 0.6. On this structure r²SCAN's gap is 1.49 eV, and direct."]}, "run_times": {"this_calculation": ["r²SCAN single point, 4 runs (8 atoms): from 4 s (36 k-points) to 14 s (256 k-points) on 4 vCPUs (AMD EPYC), summing to 34 s.", "r²SCAN relaxation (8 atoms, 64 k-points, 6 steps): 10 s on 4 vCPUs (AMD EPYC).", "HSEsol relaxation (8 atoms, 36 k-points, 7 steps): 2.3 min on 16 vCPUs (Intel Xeon).", "r²SCAN single point with band energies, 2 runs (8 atoms, 64 k-points): 4 s (bands at 3 k-points) and 6 s (bands at 58 k-points) on 4 vCPUs (AMD EPYC).", "HSEsol single point with band energies (8 atoms, 147 k-points, bands at 1 k-point): 41 s on 16 vCPUs (AMD EPYC).", "Together these used 51 vCPU-minutes."]}}